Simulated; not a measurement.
{"formula": "Ti2Pt2AlSb", "space_group": "I-42d", "property": "Pockels effect", "method": {"name": "r²SCAN perturbation theory for χ⁽²⁾, the Raman tensors, the Born charges and the vibrations at Γ, in a clamped cell at 0 K and at low optical frequency", "program": "The DFT code, with our own scripts for combining those by Veithen, Gonze and Ghosez's formula", "known_error": "In our tests on three crystals whose gaps in r²SCAN are under 1.5 eV, CdSe's r was 0.9 times the measured one, GaAs's 1.4 times, and CuCl's had the wrong sign."}, "notes": ["r is in Voigt's notation, with x, y and z along a, b and c. Symmetry gives the entries that aren't listed, and all change sign in the inverted crystal.", "Each largest value is over all polarisations of the light and directions of the field. The field's sense, which isn't given, is the one that makes r positive, and its parts' signs follow that.", "A field E changes the refractive index n by −n³rE/2.", "The values leave out spin–orbit coupling.", "The remaining notes are on the crystal's structure and ground state.", "In an intermetallic compound, boride, carbide or silicide of a transition metal, the gap in r²SCAN can be too wide as well as too narrow.", "With spin–orbit coupling a gap in r²SCAN is usually too narrow, so it needn't be nearer the real one than the gap without."], "structure": {"cell": {"a": 6.091, "c": 12.174}, "sites": [["Ti", "8c", 0, 0, 0.2446], ["Pt", "8d", 0.2363, 0.25, 0.125], ["Al", "4a", 0, 0, 0], ["Sb", "4b", 0, 0, 0.5]], "relaxed_in": "r²SCAN", "starting_structure": "a calculated one from the Open Quantum Materials Database"}, "values": {"largest_r_pm_per_V": 1.61, "largest_n3r_pm_per_V": 125, "largest_n3r_over_the_permittivity_along_the_field_pm_per_V": 5.25, "of_the_largest_r": {"light_polarised": "at θ = 56° from z and φ = 45° from x", "field": "at θ = 53° from z and φ = 45° from x", "electrons_part_pm_per_V": 1.02, "ions_part_pm_per_V": 0.58, "clamped_permittivity_along_the_field": 23.8, "vibrations_that_give_most": [{"frequency_cm-1": 226, "part_pm_per_V": 0.26, "kinetic_energy": "70% on Ti and 22% on Pt"}, {"frequency_cm-1": 253, "part_pm_per_V": 0.21, "kinetic_energy": "71% on Ti and 20% on Al"}, {"frequency_cm-1": 214, "part_pm_per_V": 0.19, "kinetic_energy": "53% on Ti, 25% on Pt and 12% on Al"}]}, "r_pm_per_V": {"r63": 1.42, "r41": 1.37}, "electrons_parts_pm_per_V": {"r63": 0.89, "r41": 0.89}, "ions_parts_pm_per_V": {"r63": 0.53, "r41": 0.49}, "refractive_indices_for_light_polarised": {"across c": 4.269, "along c": 4.28}}, "ground_state": {"method": "r²SCAN", "program": "dft", "energy_above_hull_meV_per_atom": 0, "magnetic_order": "none"}, "notes_on_the_results": {"notes": ["The electrons' response keeps r²SCAN's own gap, which is about 1.0 eV on its k-mesh, though a mesh can miss the band edges. The cell is clamped, as above its acoustic resonances, so the part that a piezoelectric strain adds is left out.", "The product n³r is largest for about the same light and field as r.", "The ratio of n³r to the clamped permittivity along the field is largest for about the same light and field as r."]}, "run_times": {"this_property": ["r²SCAN DFPT Raman tensors and χ⁽²⁾ with their ground state (12 atoms, 4×4×4 k-mesh, 6×6×6 k-mesh for the density and further k-points of its own for the field's response): 5.2 min on 16 vCPUs (Intel Xeon).", "r²SCAN DFPT Γ-point phonons, permittivity and Born charges with their ground state (12 atoms, 5×5×5 k-mesh, further k-points of its own for the field's response): 71 s on 16 vCPUs (Intel Xeon).", "Together these used 1.7 vCPU-hours."]}}